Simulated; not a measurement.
{"material": "ZnO with Mg on 33.3% of the cation sites, as a (0001) film at +1% biaxial strain", "series": ["ZnO with n Mg on cation sites, in a cell of 48 formula units, as a film at +1% strain: the number n changes", "ZnO with 16 Mg on cation sites, in a cell of 48 formula units, as a film: the strain changes"], "method": "Plane-wave PAW DFT in our DFT code, with static nuclei, in a neutral periodic cell of 48 formula units, Zn32Mg16O48. Structures were searched with the learned potential PET-MAD, which also proposed the steps, and relaxed on r²SCAN+rVV10's forces at the k-point (¼, ¼, ¼). Values in r²SCAN, PBEsol and LDA are each relaxed again in that functional, on its own lattice, and HSE06's are single points on the r²SCAN+rVV10 structures. Energies, gaps and charges are taken on four k-points that include Γ, after a search for lower electronic states, which also tries spin in the main method, and in the others if the gap is narrow. A gap is between the last filled and the first empty level there, a defect's included. The smooth cutoff is centred at 570 eV, or 510 eV in HSE06. The film is a bulk cell with no surfaces, whose plane is held at this strain from the same composition's stress-free wurtzite phase (positive is tensile). Its height is free. The cations are in one fixed quasi-random arrangement. Coordinations are Hoppe's effective ones, with their weighted bond lengths. The layered structure is the wurtzite's own cell, relaxed with each column's mean buckling held at zero, so it needn't be a minimum. Two cells' levels are lined up by the mean electrostatic potential at their O atoms. There is no vibrational, surface or interface energy.", "known_errors": ["The checks against measurements give mean differences, for r²SCAN+rVV10 unless another method is named. Our marks were set beforehand. A value's is in brackets, and changes between compositions or stresses have to be within 50% of their size, with 80% going the right way.", "The lattice constant a, against AlScN and GaScN films: 0.8% off on 13 values (mark 1%); the changes are 31% off; 9 of 9 go the right way. This met our marks.", "The ratio c/a, against AlScN, AlBN, GaScN and ZnMgO films: 0.9% off on 20 values (mark 1.5%); the changes are 33% off; 12 of 12 go the right way. This met our marks.", "The HSE06 gap, against AlScN, AlBN, AlYN and ZnMgO films: 12% off on 13 values (mark 10%); the changes are 39% off; 7 of 8 go the right way. This missed our marks.", "The dopant's share past which rock salt is lower than wurtzite, against where it first appears in films: 33% off on 4 values (mark 25%). This missed our marks. It's 49% against 35 to 40% in AlScN, 37% against 58% in ZnMgO, and 19% against 30% in AlCrN.", "Other dopants weren't checked, nor the effects of vacancies or strain.", "VASP's r²SCAN+rVV10 differs by 1% on 7 energies (of 339 meV per formula unit on average).", "In undoped crystals, on 33 energies (of 350 meV per formula unit on average), the differences from the RPA are 3% for r²SCAN+rVV10, 5% for r²SCAN, 9% for PBEsol, 6% for LDA and 4% for HSE06.", "A doped cell's stress-free phases are searched twice, the second time harder. So a lower form may remain.", "Another quasi-random arrangement of the dopants changed 36 energies between phases by 5% on average, and 27 meV per formula unit at most."], "energy_over_the_wurtzite_phase_meV_per_formula_unit": {"layered hexagonal (held flat)": {"r²SCAN+rVV10": 146.3, "r²SCAN": 151.7, "PBEsol": 148.7, "LDA": 155.9, "HSE06": 184.0, "methods_agree_on_the_sign": "yes"}}, "lowest_of_these": {"r²SCAN+rVV10": "wurtzite", "r²SCAN": "wurtzite", "PBEsol": "wurtzite", "LDA": "wurtzite", "HSE06": "wurtzite"}, "changes": {"from": "ZnO with Mg on 33.3% of the cation sites, as a (0001) film at 0% biaxial strain", "the layered hexagonal (held flat) phase's energy over the wurtzite phase's, in meV per formula unit": {"r²SCAN+rVV10": -54.8, "r²SCAN": -52.4, "PBEsol": -50.0, "LDA": -55.3, "HSE06": -53.1, "methods_agree_on_the_sign": "yes"}, "the wurtzite phase's gap, in eV": {"r²SCAN+rVV10": 0.0, "r²SCAN": 0.0, "PBEsol": 0.01, "LDA": 0.01, "HSE06": -0.02, "methods_agree_on_the_sign": "too close to tell"}, "the wurtzite phase's last filled and first empty levels, in eV": {"HSE06": [-0.03, -0.04]}}, "phases": {"wurtzite": {"search": "PET-MAD relaxed 17 starts, of which 17 kept this phase, and r²SCAN+rVV10 refined 1.", "r²SCAN+rVV10": {"a_A": 3.271, "c_A": 5.098, "c_over_a": 1.558, "mean_u": 0.3889, "least_and_most_buckling_of_a_column_A": [0.56, 0.57], "volume_per_cation_site_A3": 23.62, "by_element": {"Zn": {"coordination": 4.0, "bond_A": 1.978, "bader_charge_e": 1.28}, "Mg": {"coordination": 4.0, "bond_A": 1.968, "bader_charge_e": 1.74}, "O": {"coordination": 4.0, "bond_A": 1.974, "bader_charge_e": -1.43}}, "mean_stress_in_the_plane_GPa": 2.0}, "r²SCAN": {"a_A": 3.279, "c_A": 5.115}, "PBEsol": {"a_A": 3.277, "c_A": 5.121}, "LDA": {"a_A": 3.237, "c_A": 5.058}, "gap_eV": {"r²SCAN+rVV10": 2.03, "r²SCAN": 2.07, "PBEsol": 1.49, "LDA": 1.6, "HSE06": 3.32}}, "layered hexagonal (held flat)": {"r²SCAN+rVV10": {"a_A": 3.271, "c_A": 4.609, "c_over_a": 1.409, "mean_u": 0.5, "least_and_most_buckling_of_a_column_A": [0.0, 0.0], "volume_per_cation_site_A3": 21.35, "by_element": {"Zn": {"coordination": 3.5, "bond_A": 1.913, "bader_charge_e": 1.3}, "Mg": {"coordination": 4.0, "bond_A": 1.939, "bader_charge_e": 1.74}, "O": {"coordination": 3.6, "bond_A": 1.922, "bader_charge_e": -1.44}}, "mean_stress_in_the_plane_GPa": -17.3}, "r²SCAN": {"a_A": 3.279, "c_A": 4.64}, "PBEsol": {"a_A": 3.277, "c_A": 4.658}, "LDA": {"a_A": 3.237, "c_A": 4.581}, "gap_eV": {"r²SCAN+rVV10": 2.39, "r²SCAN": 2.41, "PBEsol": 1.82, "LDA": 1.97, "HSE06": 3.74}, "last_filled_and_first_empty_levels'_shifts_from_the_wurtzite_phase_eV": {"HSE06": [0.08, 0.5]}}}, "r²SCAN+rVV10_structure_of_the_wurtzite_phase": {"cell_A": [[9.814, 0.0, 0.0], [0.0, 11.332, 0.0], [0.0, 0.0, 10.196]], "fractional_positions": {"Zn": "0.0000 0.0000 0.9981; 0.1692 0.2484 0.9995; 0.9998 0.1657 0.2485; 0.0002 0.0002 0.4988; 0.1653 0.2521 0.4996; 0.0000 0.1682 0.7492; 0.1698 0.4168 0.7516; 0.9986 0.6653 0.2496; 0.1655 0.9163 0.2507; 0.9995 0.4985 0.5014; 0.0009 0.6673 0.7508; 0.1665 0.9164 0.7505; 0.3335 0.1671 0.2527; 0.5013 0.4161 0.2520; 0.5014 0.2499 0.5016; 0.3362 0.5007 0.0029; 0.4990 0.7511 0.0000; 0.5013 0.9168 0.2502; 0.4998 0.7493 0.5002; 0.4989 0.9157 0.7507; 0.8320 0.2488 0.9995; 0.6668 0.1653 0.2502; 0.6668 0.9987 0.5010; 0.8331 0.2502 0.4996; 0.6665 0.1676 0.7504; 0.8328 0.4170 0.7515; 0.6642 0.4998 0.0006; 0.8333 0.9154 0.2498; 0.6690 0.5005 0.5004; 0.8323 0.7487 0.5009; 0.6666 0.6672 0.7512; 0.8347 0.9179 0.7497", "Mg": "0.1658 0.4163 0.2480; 0.0002 0.5001 0.9978; 0.1650 0.7504 0.0006; 0.1645 0.7504 0.4997; 0.3321 0.0007 0.0008; 0.4994 0.2513 0.9999; 0.3330 0.9995 0.4992; 0.3328 0.1660 0.7489; 0.5005 0.4178 0.7484; 0.3340 0.6682 0.2507; 0.3325 0.5001 0.4993; 0.3330 0.6660 0.7511; 0.6679 0.0000 0.9978; 0.8329 0.4164 0.2481; 0.8350 0.7504 0.9977; 0.6667 0.6676 0.2485", "O": "0.9996 0.9994 0.1934; 0.1670 0.2495 0.1944; 0.9998 0.1669 0.4436; 0.1666 0.4176 0.4416; 0.0007 0.0011 0.6937; 0.1673 0.2506 0.6944; 0.0003 0.1672 0.9439; 0.1681 0.4168 0.9470; 0.9995 0.4986 0.1914; 0.1667 0.7492 0.1944; 0.9992 0.6657 0.4449; 0.1668 0.9164 0.4449; 0.0009 0.4994 0.6967; 0.1676 0.7497 0.6936; 0.0004 0.6664 0.9450; 0.1672 0.9163 0.9451; 0.3332 0.0003 0.1950; 0.5000 0.2499 0.1935; 0.3333 0.1668 0.4475; 0.5004 0.4170 0.4474; 0.3331 0.0000 0.6929; 0.4991 0.2508 0.6968; 0.3352 0.1659 0.9423; 0.4995 0.4166 0.9418; 0.3336 0.5007 0.1983; 0.5000 0.7501 0.1949; 0.3313 0.6669 0.4446; 0.4997 0.9165 0.4449; 0.3346 0.5009 0.6925; 0.4994 0.7491 0.6952; 0.3317 0.6673 0.9449; 0.4993 0.9182 0.9454; 0.6673 0.9995 0.1916; 0.8330 0.2497 0.1944; 0.6666 0.1656 0.4447; 0.8337 0.4163 0.4418; 0.6664 0.0001 0.6960; 0.8330 0.2508 0.6940; 0.6650 0.1666 0.9450; 0.8328 0.4167 0.9463; 0.6667 0.5006 0.1954; 0.8329 0.7494 0.1914; 0.6663 0.6667 0.4420; 0.8334 0.9158 0.4445; 0.6673 0.5008 0.6947; 0.8335 0.7504 0.6958; 0.6669 0.6674 0.9464; 0.8334 0.9165 0.9439"}}, "run_times": ["one phase's search with PET-MAD, and its r²SCAN+rVV10 relaxations in our DFT code (96 atoms): 125 s on 4 vCPUs (AMD EPYC).", "one phase's search with PET-MAD, and its r²SCAN+rVV10 relaxations in our DFT code (96 atoms): 111 s on 8 vCPUs (AMD EPYC).", "one phase's r²SCAN+rVV10 relaxations in our DFT code as a clamped film, with starts and steps from PET-MAD (96 atoms): 111 s on 8 vCPUs (AMD EPYC).", "one route's r²SCAN+rVV10 relaxations and elastic bands in our DFT code, with starts and steps from PET-MAD (96 atoms): 1,125 s on 8 vCPUs (Intel Xeon).", "r²SCAN+rVV10 single points in our DFT code, with a search for lower electronic states and Bader charges (96 atoms): 283 s on 16 vCPUs (Intel Xeon).", "the phases, bands and saddle relaxed again in r²SCAN, in our DFT code, with steps from PET-MAD (96 atoms): 637 s on 8 vCPUs (AMD EPYC 9755).", "r²SCAN single points in our DFT code, with a search for lower electronic states (96 atoms): 85 s on 16 vCPUs (Intel Xeon).", "the phases, bands and saddle relaxed again in PBEsol, in our DFT code, with steps from PET-MAD (96 atoms): 697 s on 8 vCPUs (Intel Xeon).", "PBEsol single points in our DFT code, with a search for lower electronic states (96 atoms): 199 s on 16 vCPUs (Intel Xeon).", "the phases, bands and saddle relaxed again in LDA, in our DFT code, with steps from PET-MAD (96 atoms): 718 s on 8 vCPUs (Intel Xeon).", "LDA single points in our DFT code, with a search for lower electronic states (96 atoms): 34 s on 16 vCPUs (AMD EPYC).", "HSE06 single points in our DFT code, with a search for lower electronic states (96 atoms): 29 s on one H100."]}